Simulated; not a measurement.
{"formula": "Ir2AuBe3", "space_group": "P4/mmm", "property": "orbital make-up of the electronic states", "method": {"name": "r²SCAN, with Löwdin's projections of the states", "program": "our DFT code", "known_error": "In our tests on 61 crystals, our DFT code and VASP agreed within 0.05 eV on a centre and 1 point on a share nine times in ten, but another choice of orbitals often changes a share by 10 to 60% of itself, and typically moves a centre by 0.1 eV, or by 0.3 for an early metal's d and 0.7 for a metal's p."}, "notes": ["Our DFT code projects the states on free atoms' orbitals, made orthogonal by Löwdin's method, and our own script averages over energy, so counts and shares are approximate.", "A shell's centre is the mean energy of the middle 80% of its filled states, over all its element's atoms, and its marks are the means around their 10% and 90% points. Its count includes its share of the bonds, so a formally empty shell has one too.", "Energies are from the Fermi level, and states are counted down to −12 eV. A shell may have gaps between its marks, so its centre is a mean and needn't be a level. Weight in a distant band can pull a mark far out, and the centre too.", "Densities of states are of both spins, and are converged to about 5%, except beside narrow peaks and in dips. Those at the Fermi level are averaged over about 0.1 eV, so beside a steep edge they take in its tail.", "These states are calculated without spin–orbit coupling, which would split Au 5d and Ir 5d."], "caution": "Some of these results are doubtful; see the notes after them.", "values": {"filled_shells": {"Ir 5d": {"electrons_per_atom": 8.0, "centre_eV": -3.15, "lower_mark_eV": -6.0, "upper_mark_eV": -0.9}, "Au 5d": {"electrons_per_atom": 9.5, "centre_eV": -5.31, "lower_mark_eV": -7.1, "upper_mark_eV": -3.0}}, "states_at_the_fermi_level_per_eV_per_atom": 0.17, "mean_states_per_eV_per_atom_in_ranges_from_the_fermi_level": {"−1.5 to 0 eV": 0.49, "−0.3 to 0 eV": 0.21, "0 to 0.3 eV": 0.16, "0 to 1.5 eV": 0.14}, "shares_at_the_fermi_level_percent": {"Ir 5d": 48, "Au 5d": 8, "the rest": 44}, "states_at_the_fermi_level_per_eV_per_atom_of_its_element": {"Ir 5d": 0.25, "Au 5d": 0.081}}, "structure": {"cell": {"a": 2.859, "c": 8.417}, "sites": [["Ir", "2g", 0, 0, 0.3355], ["Au", "1a", 0, 0, 0], ["Be", "1d", 0.5, 0.5, 0.5], ["Be", "2h", 0.5, 0.5, 0.2011]], "relaxed_in": "r²SCAN", "starting_structure": "a calculated one from the Alexandria database"}, "ground_state": {"method": "r²SCAN", "program": "our DFT code", "energy_above_hull_meV_per_atom": 0, "magnetic_order": "none"}, "notes_on_the_results": {"notes": ["Within 1.5 eV of the Fermi level the density of states, per eV and atom and averaged over about 0.1 eV, is highest (0.71) at the lower end of that range. Within 1.5 eV of the Fermi level it is lowest (0.13) at +0.95 eV.", "The rest of the states lies in shells that aren't named, such as most elements' outer s, or in no orbital, as between the atoms. At the Fermi level it is so large that the named shells are a poor description. Most metals' empty p shells aren't projected on, so their neighbours' counts and shares take in part of that weight."]}, "run_times": {"this_property": ["Our DFT code, r²SCAN single point with density of states (6 atoms, 720 k-points, 4,232-point k-mesh for the density of states): 31 s on 4 vCPUs (Intel Xeon)."]}}